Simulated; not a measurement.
{"formula": "Cu2Cr3TaS8", "space_group": "Pmna", "property": "band gap", "method": {"name": "HSE06, without phonons or spin–orbit coupling, but for the values that name the coupling", "program": "dft", "known_error": "In our tests on 44 magnetic insulators of 3d metals, HSE06 missed the measured gap, mostly an edge of absorption, by 0.7 eV on average, and was usually too wide."}, "notes": ["Whether the gap is direct is judged in the zone of the magnetic cell, which is twice as large as the crystal's primitive cell and folds its bands.", "HSE06 can open a false gap in a magnetic chalcogenide, pnictide or intermetallic compound of V, Cr, Fe, Co or Ni that is really a metal, or make a real gap far too wide: in one of our tests three times the measured one.", "That is with the moments along c, and is only an estimate, since a magnet's band edges may be other states in the two methods.", "The remaining notes are on the crystal's structure and ground state.", "r²SCAN can choose the wrong magnetic order, or give one to a crystal that really has none."], "caution": "The crystal's structure or ground state is in some doubt; see the notes after the results.", "structure": {"cell": {"a": 7.086, "b": 6.976, "c": 9.936}, "sites": [["Cu", "4h", 0, 0.2346, 0.3735], ["Cr", "2a", 0, 0, 0], ["Cr", "4g", 0.25, 0.7451, 0.25], ["Ta", "2d", 0, 0.5, 0], ["S", "4h", 0, 0.025, 0.7594], ["S", "4h", 0, 0.4948, 0.7541], ["S", "8i", 0.2401, 0.2469, 0.9936]], "relaxed_in": "r²SCAN", "starting_structure": "a calculated one from the Materials Project"}, "values": {"band_gap_eV": 0.74, "gap_type": "direct", "least_direct_gap_eV": 0.74, "band_gap_with_spin_orbit_eV": 0.73}, "ground_state": {"method": "r²SCAN", "program": "dft", "energy_above_hull_meV_per_atom": 0, "band_gap_eV": 0.22, "band_gap_with_spin_orbit_eV": 0.21, "magnetic_order": "antiferromagnetic"}, "notes_on_the_results": {"notes": ["The gap with spin–orbit coupling is HSE06's, less the 0.01 eV that the coupling takes from the gap in r²SCAN on this structure.", "The coupling changes the ground state's gap by at most a third, and on average narrows its direct gaps by under a third of the least one, so the bands are taken not to be inverted by it.", "The remaining notes are on the crystal's structure and ground state.", "The crystal's relaxation began in space group P222_1 with 28 atoms in the primitive cell, and ended within 0.03 Å of the higher symmetry of space group Pmna.", "The ground state's band edges weren't searched for again with spin–orbit coupling, so its gap with that may be too wide.", "Calculated moments can open a gap as narrow as this crystal's in one that is really a metal, as r²SCAN's do in TaSe₂, though a real gap may also be wider."]}, "run_times": {"this_property": ["HSE06 single point with band energies, 2 runs (56 atoms, 4 k-points, spin-polarised): 1.8 min (bands at 5 k-points) and 2.1 min (bands at 4 k-points) on 32 vCPUs (AMD EPYC).", "PBEsol+U single point (56 atoms, 4 k-points, spin-polarised): 45 s on 4 vCPUs (AMD EPYC).", "HSE06 single point (56 atoms, 4 k-points, spin-polarised): 49 s on 32 vCPUs (AMD EPYC).", "Together these used 2.6 vCPU-hours."]}}